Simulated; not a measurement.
{"formula": "CuAsSe2", "space_group": "Pna2_1", "property": "Bader charges", "method": {"name": "r²SCAN, with Bader's analysis of the density", "program": "our DFT code", "known_error": "In our tests on over 100 crystals, our DFT code's and VASP's mean charges of an element differed by 0.01 e in the median, and by about 0.3 e at most, in perchlorates, where our DFT code's match a calculation with all the electrons."}, "notes": ["Sites are numbered by element in the order of the structure's list, and are given only where an element's atoms differ by 0.05 e or more.", "A Bader charge is not an oxidation state: in a salt it's usually smaller, and in an alloy it also counts how the atoms share the space.", "Our own script averages the atoms' charges, and gives any maximum of the density on a bond between two like atoms of a non-metal or metalloid to those atoms.", "The remaining notes are on the crystal's structure and ground state.", "r²SCAN puts Cu's and Ag's filled d levels too high, so such a compound's gap is typically 0.6 to 1.1 eV too narrow, and can close."], "caution": "The crystal's structure or ground state is in some doubt; see the notes after the results.", "values": {"mean_charges_e": {"Cu": 0.44, "As": 0.53, "Se": -0.49}, "charges_of_unlike_sites_e": {"Se1": -0.45, "Se2": -0.52}, "mean_basin_volumes_Å3": {"Cu": 14.7, "As": 23.6, "Se": 28.3}}, "structure": {"cell": {"a": 7.558, "b": 8.042, "c": 6.253}, "sites": [["Cu", "4a", 0.0472, 0.1302, 0], ["As", "4a", 0.1468, 0.6117, 0.0071], ["Se", "4a", 0.0299, 0.1482, 0.3808], ["Se", "4a", 0.1538, 0.6635, 0.3793]], "relaxed_in": "r²SCAN", "starting_structure": "a calculated one from the Alexandria database"}, "ground_state": {"method": "r²SCAN", "program": "our DFT code", "energy_above_hull_meV_per_atom": 79, "magnetic_order": "none"}, "notes_on_the_results": {"notes": ["The remaining notes are on the crystal's structure and ground state.", "Another structure of this formula, one built by analogy with a form of CuSbSe₂, in space group Pnma, lies 49 meV per atom below the crystal."]}, "run_times": {"this_property": ["Our DFT code, r²SCAN single point with Bader charges (16 atoms, 120 k-points): 85 s on 4 vCPUs (Intel Xeon)."]}}